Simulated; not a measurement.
{"formula": "HfNbNi6", "space_group": "P-6m2", "property": "Bader charges", "method": {"name": "r²SCAN, with Bader's analysis of the density", "program": "our DFT code", "known_error": "In our tests on over 100 crystals, our DFT code's and VASP's mean charges of an element differed by 0.01 e in the median, and by about 0.3 e at most, in perchlorates, where our DFT code's match a calculation with all the electrons."}, "notes": ["A Bader charge is not an oxidation state: in a salt it's usually smaller, and in an alloy it also counts how the atoms share the space.", "Our own script averages the atoms' charges, and gives any maximum of the density on a bond between two like atoms of a non-metal or metalloid to those atoms.", "Electrons between the atoms, as in an electride, count as an atom's unless the density has a maximum there.", "The values leave out spin–orbit coupling."], "values": {"mean_charges_e": {"Hf": 1.64, "Nb": 1.3, "Ni": -0.49}, "mean_basin_volumes_Å3": {"Hf": 11.8, "Nb": 12.6, "Ni": 12.3}}, "structure": {"cell": {"a": 5.159, "c": 4.269}, "sites": [["Hf", "1a", 0, 0, 0], ["Nb", "1d", "1/3", "2/3", 0.5], ["Ni", "3j", 0.5049, 0.4951, 0], ["Ni", "3k", 0.8246, 0.1754, 0.5]], "relaxed_in": "r²SCAN", "starting_structure": "a calculated one, made by putting other elements into a structure from the Materials Project or the Crystallography Open Database and relaxing it with the learned potential PET-OMat"}, "ground_state": {"method": "r²SCAN", "program": "our DFT code", "energy_above_hull_meV_per_atom": 17, "magnetic_order": "none"}, "run_times": {"this_property": ["Our DFT code, r²SCAN single point with Bader charges (8 atoms, 1,200 k-points): 42 s on 4 vCPUs (AMD EPYC)."]}}